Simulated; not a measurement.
{"formula": "CsGd(CO3)2", "space_group": "P-1", "property": "Mössbauer parameters", "of": {"nucleus": "155Gd"}, "method": {"name": "r²SCAN", "program": "dft", "known_error": "In our tests its isomer shifts missed 17 measured ones by 0.02 mm/s on average, of a range of 0.7."}, "notes": ["The parameters are for atoms at rest. Velocities are for the γ ray of 86.5 keV. The coupling is eQVzz, for the ground level's tabulated quadrupole moment Q of +1270 mb (Stone, IAEA, INDC(NDS)-0833, 2021). A site's number counts its element's sites in the structure's order.", "The isomer shift is against a source in SmPd₃, from the density at the nucleus by a straight line that is fitted to the measured shifts of 17 sites. Thirteen of those sites are in closely related silicides, and none is in an oxide. In our tests on three metals, Vzz was 0.4 to 1.6 times the measured one.", "Spin–orbit coupling is left out, which can move the gradients at and beside Gd. In our tests it moved some heavy elements' by next to nothing, and Bi's in Bi₂Se₃ by over half.", "The gradients are those of the magnetic state, whose order, uneven filling of the orbitals or slight distortion can give a site a gradient or an asymmetry that the structure's symmetry forbids.", "The remaining notes are on the crystal's structure and ground state.", "The gap in r²SCAN is typically 20 to 30% too narrow, by our tests.", "r²SCAN can choose the wrong magnetic order, or give one to a crystal that really has none."], "caution": "The crystal's structure or ground state is in some doubt; see the notes after the results.", "values": {"sites": {"Gd1": {"isomer_shift_mm_per_s": 0.6, "quadrupole_coupling_mm_per_s": 3.09, "Vzz_1e21_V_per_m2": 7.01, "asymmetry": 0.22, "Vzz_axis": "at 49° to its shortest bond (to O)"}, "Gd2": {"isomer_shift_mm_per_s": 0.63, "quadrupole_coupling_mm_per_s": -5.58, "Vzz_1e21_V_per_m2": -12.7, "asymmetry": 0.69, "Vzz_axis": "towards a neighbouring O"}}, "mean_isomer_shift_mm_per_s": 0.61}, "structure": {"cell": {"a": 8.457, "b": 8.775, "c": 8.808, "alpha": 98.64, "beta": 96.65, "gamma": 115.4}, "sites": [["Cs", "2i", 0.2402, 0.1888, 0.0271], ["Cs", "2i", 0.2433, 0.0301, 0.5408], ["Gd", "2i", 0.2415, 0.714, 0.0425], ["Gd", "2i", 0.2607, 0.5213, 0.5482], ["C", "2i", 0.0038, 0.7231, 0.7129], ["C", "2i", 0.0269, 0.2956, 0.7886], ["C", "2i", 0.4141, 0.5997, 0.2664], ["C", "2i", 0.4554, 0.8578, 0.7596], ["O", "2i", 0.0473, 0.6269, 0.6171], ["O", "2i", 0.065, 0.4279, 0.9009], ["O", "2i", 0.0937, 0.7989, 0.8525], ["O", "2i", 0.1056, 0.8467, 0.2059], ["O", "2i", 0.1177, 0.3056, 0.6823], ["O", "2i", 0.1352, 0.261, 0.3396], ["O", "2i", 0.2746, 0.6181, 0.2934], ["O", "2i", 0.3902, 0.7251, 0.824], ["O", "2i", 0.4448, 0.8239, 0.6109], ["O", "2i", 0.4628, 0.6252, 0.137], ["O", "2i", 0.4737, 0.9878, 0.1599], ["O", "2i", 0.495, 0.5575, 0.3726]], "relaxed_in": "r²SCAN", "starting_structure": "a calculated one from the Materials Project"}, "ground_state": {"method": "r²SCAN", "program": "dft", "energy_above_hull_meV_per_atom": 0, "magnetic_order": "ferrimagnetic", "kind_of_order_is_decided_in_this_method": false}, "notes_on_the_results": {"notes": ["No hyperfine field is given, since in our tests at Eu and Gd its contact part was 3 to 8 times the whole measured field.", "The remaining notes are on the crystal's structure and ground state.", "The magnetic order is undecided, since the lowest states are too close to rank with confidence. Its opposed Gd moments are equal, as in an antiferromagnet, and it counts as ferrimagnetic only because no symmetry relates their sites."]}, "run_times": {"this_property": ["r²SCAN single point with electric field gradients (40 atoms, 96 k-points, spin-polarised): 2.1 min on 16 vCPUs (AMD EPYC)."]}}